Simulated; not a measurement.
{"title": "On fluorinated wurtzite ZnO(10-10), with 11.9 F per nm², one Zn atom takes 1 hfac in exchange for the surface's halide", "sort": "ligand exchange", "process": "A model of a step in thermal atomic layer etching. Materials and reagents are varied systematically, so this pair needn't be a known or workable etch.", "surface": "fluorinated wurtzite ZnO(10-10), with 11.9 F per nm². The reacting atom is one of the top Zn atoms, chosen for its bonds to F. It starts with 4 F and 1 O as neighbours, of which no F is terminal.", "notation": "Each energy is that of its equation's right side less the left, so it's negative where energy is released. What isn't in square brackets is a gas. hfac is hexafluoroacetylacetonate.", "series": [{"series": "On fluorides and fluorinated surfaces, a metal atom takes 1 hfac in exchange for the surface's halide", "what_changes": "the surface", "here": "fluorinated wurtzite ZnO(10-10), with 11.9 F per nm²"}, {"series": "On fluorinated wurtzite ZnO(10-10), with 11.9 F per nm², one Zn atom takes 1 of an anionic ligand in exchange for the surface's halide", "what_changes": "the ligand", "here": "hfac"}, {"series": "On fluorinated wurtzite ZnO(10-10), with 11.9 F per nm², one Zn atom takes one hfac after another", "what_changes": "their number", "here": 1}], "method": {"slab": "The slab was cut from the bulk crystal, with 4 bilayers, of which the lowest 2 are held. Some of the top layer's O were each exchanged for two F, at places that were sought with the learned potential PET-MAD and ranked in r²SCAN+rVV10. That layer is an oxyfluoride, with about a quarter of the F below the surface. Its back has the same ending, which is held too. For this record DFT relaxed all but the 72 held atoms of the slab's 144 (Zn₆₄O₄₈F₃₂), in a periodic cell of 12.23 by 12.23 Å at 116° (1.34 nm²) that is 32.5 Å high.", "dft": "Plane-wave PAW DFT in our DFT code, with a cutoff of 570 eV (around which the plane waves fade out), the Γ point alone, Gaussian smearing of 0.02 eV and a dipole correction. Each gas is one molecule in a box, at the same cutoff. Structures were converged on r²SCAN+rVV10's own forces, to 0.03 eV/Å unless a doubt says otherwise, by our optimiser, in which a learned potential only chooses the next point. Each energy is then a single point with a search for lower electronic states, magnetic ones included. The values in HSE06-D3(BJ), rev-vdW-DF2, RPBE and ωB97M-V are such single points on r²SCAN+rVV10's structures, and not those methods' own minima or saddles. RPBE has no dispersion term, so can put a state that dispersion binds, as it does a large adsorbed molecule, far too high.", "search": "Each changed surface was searched with the potential PET-MAD-S 1.6, learned from r²SCAN without spin, with D3(BJ) added, in 144 to 624 relaxations from random starts, short hot dynamics, ligands placed anew and hops of anions. Only forms in which every ligand is whole and bonded to the reacting atom, and no other metal atom has moved by over 1.6 Å, were counted. Those counts include a deeper search, from new starts and with more moves of anions, for the surface without its Zn atom and 2 F. The vacancy was also searched without the limit on moves, which gained 0.1 eV at most. More starts were then made from these states' forms and their relatives' (with other ligands, or more or fewer, on this slab or a like one), and most were first relaxed and ranked with a second learned potential. Such a start led DFT to the given form of [the surface with 1 hfac on its Zn atom and 1 F fewer]. This record's counts and times leave out that ranking, and the starts that weren't kept. Molecules' shapes and spins were searched with the learned potential OrbMol-v2. DFT relaxed the lowest one or few of each, and its own lowest is given. A lower form may exist."}, "known_errors": ["This sort missed our check against the temperatures at which chlorosilanes and TiCl₄ begin to etch fluoride powders, which tests only an order. Over 17 cases, the energy of an atom's whole removal from one flat face in r²SCAN+rVV10 put 28 of 38 like pairs (74%) in the measured order, where the mark was 75% and chance gives 50%. Those cases rest on seven slabs, and no other ligand or sort of surface was tested.", "A search with twice the effort and another seed led DFT to a form of one of the changed surfaces over 0.1 eV lower in 11 of 46 repeated cases (by up to 1.33 eV). Those repeats were made without any deeper search. On halides, slabs with 1.5 to 2.1 times the atoms changed 12 cases' energies by 0.076 eV on average (2.1% of their mean size), and by at most 0.22. VASP, on the same structures and where it found the same total moments, changed 26 cases' energies by 0.035 eV on average (1.3% of their mean size), and by at most 0.18. A finer k-mesh changed 24 cases' energies by 0.007 eV on average (0.2% of their mean size), and by at most 0.08.", "With two or more ligands on the atom, one search alone can miss a far lower form. ", "Molecules and crystals passed our check of the changes between like cases, against measured or tabulated enthalpies, which include the vibrations that these energies lack. r²SCAN+rVV10's mean errors, with their shares of the enthalpies' mean size, were 0.17 eV (5%) for 19 sublimations of halides, 0.10 eV (9%) for 13 gaseous dimers and adducts, 0.31 eV (33%) for 9 gas reactions that each exchange two to four F for Cl (half of it from InF₃ alone) and 0.33 eV (35%) for 4 reactions that form gaseous acetylacetonates. In the first two groups its values mostly lie above the enthalpies. On r²SCAN+rVV10's structures the four shares were 4, 8, 50 and 52% in HSE06-D3(BJ); 11, 10, 39 and 46% in rev-vdW-DF2; 43, 42, 41 and 53% in RPBE; 4, 5, 35 and 24% in ωB97M-V.", "Energies are electronic ones, extrapolated to no smearing, with no zero-point, thermal or entropy terms and no spin–orbit coupling. They hold for this slab and coverage, and the slab's size wasn't varied for this case.", "These are differences between minima. No barrier was calculated, nor any decomposition of the ligands, and each gas is the one written molecule, though some would condense or form larger ones."], "values": [{"quantity": "energy to take up the last ligand from its acid", "definition": "[the starting surface] + Hhfac → [the surface with 1 hfac on its Zn atom and 1 F fewer] + HF", "eV": {"r²SCAN+rVV10": -0.71, "HSE06-D3(BJ)": -0.44, "rev-vdW-DF2": -0.3, "RPBE": 0.77, "ωB97M-V": -0.74}, "agreement": "The 4 methods with dispersion agree on the sign, and span 0.44 eV, or 62% of r²SCAN+rVV10's value. RPBE, without dispersion, has the opposite sign to r²SCAN+rVV10."}, {"quantity": "energy for the atom to leave with its ligands", "definition": "[the surface with 1 hfac on its Zn atom and 1 F fewer] → [the surface without its Zn atom and 2 F] + ZnF(hfac)", "eV": {"r²SCAN+rVV10": 2.95, "HSE06-D3(BJ)": 2.51, "rev-vdW-DF2": 2.16, "RPBE": 0.4, "ωB97M-V": 2.88}, "agreement": "The 4 methods with dispersion agree on the sign, and span 0.79 eV, or 27% of r²SCAN+rVV10's value. RPBE, without dispersion, has the same sign as r²SCAN+rVV10."}, {"quantity": "energy for the atom to leave as its plain halide", "definition": "[the starting surface] → [the surface without its Zn atom and 2 F] + ZnF₂", "eV": {"r²SCAN+rVV10": 2.76, "HSE06-D3(BJ)": 2.6, "rev-vdW-DF2": 2.21, "RPBE": 1.41, "ωB97M-V": 2.68}, "agreement": "The 4 methods with dispersion agree on the sign, and span 0.55 eV, or 20% of r²SCAN+rVV10's value. RPBE, without dispersion, has the same sign as r²SCAN+rVV10."}, {"quantity": "energy of the whole removal from this site", "definition": "[the starting surface] + Hhfac → [the surface without its Zn atom and 2 F] + ZnF(hfac) + HF", "eV": {"r²SCAN+rVV10": 2.25, "HSE06-D3(BJ)": 2.07, "rev-vdW-DF2": 1.86, "RPBE": 1.17, "ωB97M-V": 2.14}, "agreement": "The 4 methods with dispersion agree on the sign, and span 0.39 eV, or 17% of r²SCAN+rVV10's value. RPBE, without dispersion, has the same sign as r²SCAN+rVV10."}], "notes": ["With 1 hfac, 1 of the surface's own O has changed site. That state's energy includes this, on which the methods can differ much.", "Around the vacancy, 1 of the surface's own O has changed site. That state's energy includes this, on which the methods can differ much."], "states": {"about": "All of these are r²SCAN+rVV10's, unless a key names another method. An atom's number is its place in the cell, and a bonded neighbour is any atom within about 1.3 times the sum of the covalent radii. A slab's gap and edges are those of the whole thin slab at its k-points, surface states and underside included, so they aren't the material's own. Where a molecule has no bound empty level, its LUMO is a state of its box. The dipole is the whole cell's, and is positive where its positive end is on top. Numbers differ from state to state. Positions are those of the reacting atom, its ligands and their bonded neighbours, or of the atoms around a vacancy, with the vacuum along +z.", "each": [{"state": "the starting surface", "formula": "Zn₆₄O₄₈F₃₂", "bonded_neighbours_Å": {"Zn131": "F139 1.92, F144 1.94, F122 2.08, F107 2.23, O117 2.01"}, "bonds_that_tie_it_to_the_surface_Å": {"Zn131": [1.92, 1.94, 2.01, 2.08, 2.23]}, "bader_charges_e": {"Zn131": 1.46}, "gap_eV": {"r²SCAN+rVV10": 1.79, "HSE06-D3(BJ)": 3.08}, "band_edges_from_the_vacuum_eV": {"r²SCAN+rVV10": {"highest_filled": -7.93, "lowest_empty": -6.14}, "HSE06-D3(BJ)": {"highest_filled": -8.88, "lowest_empty": -5.8}}, "dipole_e_Å": -0.04, "positions_Å": "F107 -1.09 4.79 15.83; O117 0.61 7.13 16.27; F122 1.87 4.48 16.88; Zn131 0.19 5.58 17.47; F139 -0.90 4.21 18.26; F144 0.99 6.71 18.82"}, {"state": "the surface with 1 hfac on its Zn atom and 1 F fewer", "formula": "Zn₆₄C₅HO₅₀F₃₇", "other_starts_relaxed_by_dft_lie_higher_by_eV": [0.32, 0.33, 0.34, 0.48], "bonded_neighbours_Å": {"Zn131": "O117 1.92, O156 2.04, O144 2.06, F122 2.01, F107 2.03"}, "bonds_that_tie_it_to_the_surface_Å": {"Zn131": [1.92, 2.01, 2.03]}, "ligands'_bonds_to_metal_atoms_Å": ["hfac: O144–Zn131 2.06, O144–Zn136 2.19, O156–Zn131 2.04, O156–Zn133 2.28"], "rise_from_its_starting_place_Å": -0.2, "bader_charges_e": {"Zn131": 1.42, "O144": -1.21, "O156": -1.22, "sum over the ligands": -0.69}, "gap_eV": {"r²SCAN+rVV10": 1.8, "HSE06-D3(BJ)": 3.08}, "band_edges_from_the_vacuum_eV": {"r²SCAN+rVV10": {"highest_filled": -6.8, "lowest_empty": -5.01}, "HSE06-D3(BJ)": {"highest_filled": -7.71, "lowest_empty": -4.63}}, "dipole_e_Å": 0.81, "positions_Å": "F107 -1.07 4.73 16.00; O117 0.56 7.13 16.21; F122 1.91 4.46 16.91; Zn131 0.27 5.56 17.27; Zn133 1.94 8.12 17.31; Zn136 -1.43 2.53 17.61; O144 -0.68 4.32 18.61; C145 -0.57 4.45 19.88; C146 -1.29 3.35 20.68; F147 -2.61 3.47 20.50; F148 -0.91 2.15 20.21; F149 -1.03 3.39 21.98; C150 0.10 5.42 20.60; C151 0.80 6.49 20.04; C152 1.46 7.53 20.96; F153 1.44 7.16 22.24; F154 2.73 7.71 20.60; F155 0.81 8.69 20.84; O156 0.95 6.72 18.81; H157 0.07 5.35 21.68"}, {"state": "Hhfac", "formula": "C₅H₂O₂F₆", "bonded_neighbours_Å": {"H1": "O14 1.01"}, "bader_charges_e": {"H1": 0.65, "O14": -1.16}}, {"state": "HF", "formula": "HF", "bonded_neighbours_Å": {"H1": "F2 0.92"}, "bader_charges_e": {"H1": 0.72, "F2": -0.72}}, {"state": "the surface without its Zn atom and 2 F", "formula": "Zn₆₃O₄₈F₃₀", "other_starts_relaxed_by_dft_lie_higher_by_eV": [0.12, 0.54, 0.57], "bonded_neighbours_Å": {"F141": "Zn113 2.04, Zn101 2.05, Zn132 2.16", "F122": "Zn110 1.92, Zn115 1.98", "Zn113": "O126 1.84, O97 1.94, F124 1.99, F141 2.04", "Zn112": "O127 1.84, O95 1.94, F124 1.99, F106 2.04", "Zn101": "O99 1.93, O79 1.94, O76 1.96, F141 2.05", "Zn135": "O128 1.86, O120 1.96, F139 1.93, F106 2.23", "Zn91": "O78 1.94, O96 1.94, O76 1.95, F106 2.04", "O117": "Zn90 1.93, Zn109 1.94, Zn132 1.97, Zn130 2.05"}, "gap_eV": {"r²SCAN+rVV10": 1.8, "HSE06-D3(BJ)": 3.09}, "dipole_e_Å": 0.03, "positions_Å": "Zn91 -0.54 4.08 14.19; Zn101 1.22 6.85 14.25; Zn112 -2.98 5.39 16.13; Zn113 -1.09 8.41 16.19; O117 2.30 10.07 16.04; F122 2.46 4.15 17.10; Zn135 -1.55 2.36 17.23; F141 0.70 7.43 16.14"}, {"state": "ZnF(hfac)", "formula": "ZnC₅HO₂F₇", "bonded_neighbours_Å": {"Zn1": "F2 1.74, O15 1.92, O3 1.92"}, "bader_charges_e": {"Zn1": 1.39, "F2": -0.71, "O3": -1.19, "O15": -1.19}, "homo_lumo_gap_eV": {"r²SCAN+rVV10": 3.46, "HSE06-D3(BJ)": 4.43}, "positions_Å": "Zn1 9.95 7.59 11.33; F2 10.49 6.78 12.77; O3 10.42 7.37 9.48; C4 9.91 8.07 8.55; C5 10.46 7.70 7.16; F6 10.28 6.40 6.93; F7 11.77 7.96 7.12; F8 9.86 8.39 6.18; C9 8.95 9.08 8.66; C10 8.42 9.47 9.89; C11 7.38 10.60 9.92; F12 7.11 11.09 8.71; F13 7.82 11.60 10.69; F14 6.24 10.14 10.45; O15 8.69 9.01 11.03; H16 8.62 9.58 7.77"}, {"state": "ZnF₂", "formula": "ZnF₂", "bonded_neighbours_Å": {"Zn1": "F3 1.71, F2 1.71"}, "bader_charges_e": {"Zn1": 1.36, "F3": -0.68}}]}, "run_times": ["r²SCAN+rVV10 relaxation in our DFT code, with the learned potential PET-MAD choosing the steps, 13 runs (141 to 157 atoms): 41 to 258 s each on 16 vCPUs (AMD EPYC, AMD EPYC 9755, Intel Xeon, Intel Xeon 6975P-C).", "r²SCAN+rVV10 single point in our DFT code, with a search for lower electronic states, 13 runs (141 to 157 atoms): 67 to 272 s each on 16 vCPUs (AMD EPYC, AMD EPYC 9755, Intel Xeon, Intel Xeon 6975P-C).", "search for low forms with the learned potential PET-MAD and D3(BJ), 6 runs (141 to 157 atoms): 1,635 to 4,819 s each on 16 vCPUs (AMD EPYC).", "search for low forms with the learned potential PET-MAD and D3(BJ) (144 atoms): 1,918 s on 32 vCPUs (AMD EPYC).", "rev-vdW-DF2 single point in our DFT code, with a search for lower electronic states, 4 runs (141 to 157 atoms): 48 to 165 s each on 16 vCPUs (AMD EPYC, AMD EPYC 9755, Intel Xeon 6975P-C).", "RPBE single point in our DFT code, with a search for lower electronic states, 4 runs (141 to 157 atoms): 33 to 149 s each on 16 vCPUs (AMD EPYC, AMD EPYC 9755, AMD EPYC 9R45).", "HSE06-D3(BJ) single point in our DFT code, with a search for lower electronic states (144 atoms): 15 s on one H200.", "ωB97M-V single point in our DFT code, with a search for lower electronic states (144 atoms): 29 s on one H200.", "HSE06-D3(BJ) single point in our DFT code, with a search for lower electronic states (157 atoms): 20 s on one H100.", "ωB97M-V single point in our DFT code, with a search for lower electronic states (157 atoms): 47 s on one H100.", "search for a molecule's low forms with the learned potential OrbMol-v2, 4 runs (2 to 16 atoms): 10 to 82 s each on 8 vCPUs (AMD EPYC).", "r²SCAN+rVV10 relaxation of a molecule in our DFT code, with the learned potential OrbMol-v2 choosing the steps, 4 runs (2 to 16 atoms): 12 to 58 s each on 16 vCPUs (AMD EPYC).", "r²SCAN+rVV10 single point of a molecule in our DFT code, with a search for lower electronic states, 2 runs (15 to 16 atoms): 29 to 61 s each on 16 vCPUs (AMD EPYC).", "rev-vdW-DF2 single point of a molecule in our DFT code, with a search for lower electronic states, 2 runs (15 to 16 atoms): 20 to 46 s each on 16 vCPUs (AMD EPYC).", "RPBE single point of a molecule in our DFT code, with a search for lower electronic states, 2 runs (15 to 16 atoms): 13 to 30 s each on 16 vCPUs (AMD EPYC).", "HSE06-D3(BJ) single point of a molecule in our DFT code, with a search for lower electronic states, 2 runs (15 to 16 atoms): 17 to 19 s each on one H200.", "ωB97M-V single point of a molecule in our DFT code, with a search for lower electronic states, 2 runs (15 to 16 atoms): 22 to 27 s each on one H200.", "r²SCAN+rVV10 single point of a molecule in our DFT code, with a search for lower electronic states, 2 runs (2 to 3 atoms): 30 to 32 s each on 8 vCPUs (AMD EPYC).", "rev-vdW-DF2 single point of a molecule in our DFT code, with a search for lower electronic states, 2 runs (2 to 3 atoms): 16 to 18 s each on 8 vCPUs (AMD EPYC).", "RPBE single point of a molecule in our DFT code, with a search for lower electronic states, 2 runs (2 to 3 atoms): 9 to 10 s each on 8 vCPUs (AMD EPYC).", "HSE06-D3(BJ) single point of a molecule in our DFT code, with a search for lower electronic states, 2 runs (2 to 3 atoms): 19 to 22 s each on 8 vCPUs (AMD EPYC).", "ωB97M-V single point of a molecule in our DFT code, with a search for lower electronic states, 2 runs (2 to 3 atoms): 60 to 66 s each on 8 vCPUs (AMD EPYC).", "HSE06-D3(BJ) single point in our DFT code, with a search for lower electronic states, 2 runs (141 atoms): 345 to 509 s each on 16 vCPUs (AMD EPYC, Intel Xeon).", "ωB97M-V single point in our DFT code, with a search for lower electronic states, 2 runs (141 atoms): 937 to 1,202 s each on 16 vCPUs (AMD EPYC)."]}